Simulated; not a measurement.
{"formula": "Cs2MgI2Br2", "space_group": "I4/mmm", "property": "refractive index and optical absorption", "method": {"name": "r²SCAN+rVV10 by independent particles, moved to HSE06's gap, without excitons, local fields, phonons or spin–orbit coupling", "program": "dft", "known_error": "In our tests on 54 crystals with direct gaps over 1.2 eV, it missed the refractive index measured below the gap by 3% on average, while Abbe numbers were about a quarter too high, and absorption near the edge was often only half the measured."}, "notes": ["If p, d or f levels of I form a band edge, spin–orbit coupling mixes them, which can shrink the spread between polarisations.", "The onsets share the error of HSE06's gap. In our tests on 150 semiconductors to which it gave 1 to 4 eV, HSE06 missed the measured gap by 0.3 eV on average, and was up to about 1 eV too narrow in ionic ones.", "The remaining notes are on the crystal's structure and ground state.", "The gap of a halide in r²SCAN+rVV10 is typically 25 to 35% too narrow, by our tests.", "With spin–orbit coupling a gap in r²SCAN+rVV10 is usually too narrow, so it needn't be nearer the real one than the gap without."], "caution": "Some of these results are doubtful; see the notes after them.", "values": {"refractive_index_at_long_wavelengths": 1.79, "electronic_permittivity": 3.2, "refractive_index_at_589_nm": 1.83, "refractive_index_at_589_nm_by_polarisation": {"across c": 1.84, "along c": 1.82}, "birefringence_at_long_wavelengths": 0.02, "birefringence_at_589_nm": 0.026, "abbe_number": 26, "onset_of_direct_absorption_at_1_per_μm_eV": 4.42, "onset_above_band_gap_eV": 0.45, "onset_of_direct_absorption_at_10_per_μm_eV": 5.47, "direct_absorption_at_589_nm_per_μm": 0, "efficiency_of_an_ideal_solar_cell_0.5_μm_thick_by_direct_absorption_percent": 0.0}, "structure": {"cell": {"a": 5.797, "c": 17.522}, "sites": [["Cs", "4e", 0, 0, 0.3534], ["Mg", "2a", 0, 0, 0], ["I", "4c", 0, 0.5, 0], ["Br", "4e", 0, 0, 0.1515]], "relaxed_in": "r²SCAN+rVV10", "starting_structure": "a calculated one from the Alexandria database"}, "ground_state": {"method": "r²SCAN+rVV10", "program": "dft", "energy_above_hull_meV_per_atom": 84, "magnetic_order": "none"}, "notes_on_the_results": {"notes": ["Every transition is moved up by 0.36 eV, which makes the least direct gap 4.42 eV, as in HSE06. The band gap in HSE06 is 3.97 eV, and without phonons nothing is absorbed between the two.", "The transition across r²SCAN+rVV10's least direct gap, at Γ, is allowed: its Kane energy 2|p|²/m is 4.63 eV, as a mean over polarisations (6.9 across c and 0.00 along c). That is summed over the 2 transitions within about 0.03 eV of the lowest.", "Some polarisation reaches 1 per μm at 4.42 eV, and at 4.67 eV all of them do, a spread of 0.25 eV. By axis, it is first reached at 4.42 eV across c and 4.67 eV along c.", "Up to 11 eV, the mean ε₂, smoothed by 0.1 eV, has a peak of 5.7 at 7.5 eV.", "Spin–orbit coupling, which is left out, narrows the least direct gap by 0.33 eV, and may move the onsets by as much."]}, "run_times": {"this_property": ["HSE06 single point with band energies (7 atoms, 32 k-points, bands at 2 k-points): 14 s on 16 vCPUs (Intel Xeon).", "r²SCAN+rVV10 single point with independent-particle optics (7 atoms, 75 k-points, 88 bands, k·p interpolation between the k-points): 39 s on 4 vCPUs (Intel Xeon).", "r²SCAN+rVV10 single point with independent-particle optics (7 atoms, 75 k-points, 1 k-point for the optics, 23 empty bands): 24 s on 4 vCPUs (Intel Xeon).", "Together these used 7.9 vCPU-minutes."]}}